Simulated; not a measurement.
{"formula": "K2PuTiTe4", "space_group": "P2/m", "property": "band gap", "method": {"name": "HSE06, without phonons or spin–orbit coupling", "program": "dft", "known_error": "We have no test on such magnets, and in our tests on four magnetic dioxides of actinides HSE06 missed the measured gap by 0.3 eV on average."}, "notes": ["The least direct gap is taken within one spin.", "Spin–orbit coupling, which is left out, splits the 5f bands of plutonium, and may change this gap markedly.", "HSE06 can hold up moments and open a false gap in a compound that is really a metal, as many with one d electron or a mixed valence are.", "HSE06 with spin–orbit coupling isn't set up here for magnets.", "Coordinates of k are in the reciprocal axes of the conventional cell.", "The remaining notes are on the crystal's structure and ground state.", "A partly filled 5f shell has several states in r²SCAN, and a calculation can end in one that is up to 0.1 eV per atom above the lowest, with another gap and another ranking of the magnetic orders.", "r²SCAN+rVV10 can choose the wrong magnetic order, or give one to a crystal that really has none."], "caution": "The crystal's structure or ground state is in some doubt; see the notes after the results.", "structure": {"cell": {"a": 7.597, "b": 4.413, "c": 8.394, "beta": 107.45}, "sites": [["K", "1a", 0, 0, 0], ["K", "1e", 0.5, 0.5, 0], ["Pu", "1f", 0, 0.5, 0.5], ["Ti", "1g", 0.5, 0, 0.5], ["Te", "2m", 0.2592, 0, 0.7074], ["Te", "2n", 0.2873, 0.5, 0.3034]], "relaxed_in": "r²SCAN+rVV10", "starting_structure": "a calculated one from the Alexandria database"}, "values": {"band_gap_eV": 0.92, "gap_type": "indirect", "valence_top_at": "Γ", "conduction_bottom_at": "zone-boundary point k = (0.5, 0.5, −0.5)", "least_direct_gap_eV": 1.38, "least_direct_gap_at": "Γ", "band_gap_with_spin_orbit_eV": null}, "ground_state": {"method": "r²SCAN+rVV10", "program": "dft", "energy_above_hull_meV_per_atom": 29, "band_gap_eV": 0.18, "band_gap_with_spin_orbit_eV": 0.0, "magnetic_order": "ferromagnetic", "kind_of_order_is_decided_in_this_method": false}, "notes_on_the_results": {"notes": ["Both edges belong to the majority spin.", "The remaining notes are on the crystal's structure and ground state.", "The ground state's moments on plutonium are the spins alone, without the orbital moments that spin–orbit coupling brings. The real moments on plutonium, and their order, may be quite different, or they may vanish.", "The magnetic order is undecided, since an order that lay near or below parallel spins in rougher runs has no final run on this structure.", "The gap depends on the magnetic order: on the k-points of the final runs in r²SCAN+rVV10, an order with opposed spins at +9.1 meV per Pu or Ti atom has a gap about 0.3 eV wider than the given order's.", "Calculated moments can open a gap as narrow as this crystal's in one that is really a metal, as r²SCAN's do in TaSe₂, though a real gap may also be wider."]}, "run_times": {"this_property": ["HSE06 single point with band energies, 2 runs (8 atoms, 30 k-points, bands at 11 k-points, spin-polarised): 35 to 39 min each on 16 vCPUs (Intel Xeon).", "PBEsol+U single point, 2 runs (8 atoms, 12 k-points, spin-polarised): 21 s to 3.4 min each on 4 vCPUs (Intel Xeon).", "PBEsol+U search for the lowest filling of the orbitals (8 atoms, 12 k-points, spin-polarised, light settings): 5.3 min on 4 vCPUs (Intel Xeon).", "Together these used 20 vCPU-hours."]}}